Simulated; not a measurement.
{"series": "Guests put into the same voids of amorphous Ni₅₀Ta₅₀, in which only the guest changes", "guest": "Sb", "host": "amorphous Ni₅₀Ta₅₀", "what": "One extra Sb atom, put in turn into each cell's roomiest void and the roomiest that lies 4.5 Å or more from that, and the lowest way that was found out of the place in which it comes to rest. That can be the site of a host atom, which it has pushed away. These are single hops, often uphill or with neighbours moving too, and not a path across the film.", "method": "Plane-wave PAW DFT in our DFT code, in neutral cells at the host's own lattice, with a Gaussian smearing of 0.1 eV and no vibrational terms. r²SCAN relaxed the atoms to about 0.025 eV/Å, and ran climbing-image elastic bands to 0.06, at the one k-point (¼, ¼, ¼) and without the program's default test that a top has only one unstable direction. Its energies are single points with a search for lower electronic states, on a shifted 2×2×2 mesh, with a smooth cutoff centred on 510 eV, and are extrapolated to no smearing. PBEsol and RPBE have the same structures, scaled to the host's volume in that functional, with no relaxation or search of their own, so a very low barrier can come out negative. They start from r²SCAN's state, or for a foreign guest from V to Ni afresh, with a moment on it.", "search": "The learned potential PET-MAD-S 1.6 let the guest fall, up to six times, to any lower state that it found within 2 Å or behind a barrier under 0.3 eV. It then pulled it in up to 16 directions until it rested in a well 2 Å or more away, and relaxed up to six of those paths. r²SCAN ran up to four of the lowest. From r²SCAN's start, another learned potential then made bands to up to 32 points around the guest, and r²SCAN ran up to three of the lowest. Where r²SCAN met a lower start, both searches proposed again from there, for up to six rounds in all. r²SCAN's lowest band from the last start that moves the guest 1.8 Å or more is given, with any that ends in a well preferred. In 2 of the voids a like guest's result pointed to a much lower path or site, so its path, or its whole structure with this guest in its place, was tried too, with more rounds from any lower start. ", "definitions": "The solution energy is the cell's with the guest, less the host's and that of an atom of the guest's element. Where the host relaxed to a lower state once the guest was taken out, that state is the reference (host_settled_by_eV). The barrier is the path's top over its start, and the top over the element is the sum of those two. Any settling of the glass along the path counts in its top and end. An element's reference is its crystal, relaxed in each functional: rhombohedral Sb. A rate is (kT/h) exp(−barrier/kT), with that prefactor assumed, for a guest that is already at the start. It ignores the hop back, and so is no rate of diffusion. Neighbours lie within 0.45 Å of the sum of the two covalent radii. Charges and volumes are Bader's, and are null where the program warned of unstable basins at or beside the guest, and for Be, whose charges proved erratic. Moments are Hirshfeld's, and in a host that is otherwise no magnet a small one on the cell alone may be an artefact. atoms_near lists those within 3.6 Å of the guest, by their x, y and z from it in Å. band is at the one k-point, and gives each image's distance of the guest from its start in Å, and its energy in eV. Of the other bands, an unfinished one was usually stopped as too high, so its top is no saddle, and one to no well ends under 0.05 eV below its top. band's_warnings are the program's own codes. estimated_change_at_a_relaxed_volume_eV comes from the pressures and the bulk modulus, and isn't included in any value.", "lab_check": "This missed its check. In 16 scored cases in glasses of metals alone, the main method's mean barrier was on average 48% from the measured activation energy of diffusion (Hahn et al., 1987; Dörner and Mehrer, 1991; Sharma et al., 1994; Faupel et al., 2003; Rigoni et al., 2024), and too low in all, where our mark was 20%. So these single hops' barriers and rates shouldn't be taken for those of long-range diffusion. Changes between guests in one glass were off by a mean of 0.18 eV, or 65% of their measured size, and 8 of the 8 over 0.3 eV had the right sign. Ag's mean barrier in CuZr was 32% over a doubtful measurement that we had set aside beforehand. No solution energy was checked.", "known_errors": "Sites differ, so in nitrides and carbides a case's mean solution energy has a standard error of about 0.24 eV (34% of its typical size), and its mean barrier one of 0.23 eV (18%). In other hosts those are 0.16 eV (26%) and 0.18 eV (16%). A missed path leaves a barrier too high, and a missed site leaves a solution energy too high and usually its barrier too low. A settling of the glass that no run exposed counts as binding, and leaves a solution energy too low. The later rounds of the search lowered the first round's top by over 0.1 eV in 161 of 791 voids. In 5% of hops the motion across the top is chiefly the host's, so the barrier of the guest's own step may differ. In 15 cases, a search twice as hard from another seed moved 90 solution energies by a mean of 0.24 eV (31% of their mean size): 22 down and 14 up by over 0.1 eV, and at worst by 2.0. It moved 88 barriers by a mean of 0.29 eV (22% of their mean size): 22 down and 24 up by over 0.1 eV, and at worst by 2.5. It moved those 15 cases' mean barriers by a mean of 0.16 eV (12% of their mean size). Going from the one k-point to the mesh moved 1309 barriers of voids and vacancies by a mean of 0.05 eV (5% of their mean size), and a 3×3×3 mesh then moved 16 voids' barriers by a mean of 0.02 eV (1% of their mean size). VASP's r²SCAN, on the same structures, differed from 23 barriers by a mean of 0.005 eV (0.5% of their mean size). The test of a top's order left 13 voids' barriers unchanged, 12 of them in metallic glasses. Three more, in trial cells of nitrides, gave no comparison, as the repeat found a lower start. No larger cell was tried.", "the_host": {"cells": "3 periodic cells with no surface, chosen from four or five for a low energy and no strong Bragg peak, though so small a cell can be partly ordered or demixed. Learned potentials quenched them from the melt (NEP89, under 1 GPa, at about 2 and 8 K/ps). The learned PET-MAD-S 1.6 annealed each briefly and kept whichever of 450 or more local disturbances, swaps of unlike atoms among them, lowered it, and r²SCAN relaxed it to about zero stress. Such a glass can still settle further, and a deposited film can be more porous, less pure or crystalline.", "atoms_in_a_cell": {"Ni": 50, "Ta": 50}, "in_r²SCAN_without_spin": {"density_g_cm3": 13.91, "one_cell's_rough_bulk_modulus_GPa": 230, "states_at_the_Fermi_level_per_eV_and_atom": 0.83, "mean_Bader_charges_e": {"Ni": -0.81, "Ta": 0.81}}}, "over_the_voids": {"solution_energy_eV": {"count": 6, "mean": {"r²SCAN": 0.54, "PBEsol": 0.37, "RPBE": 0.55}, "r²SCAN's_range": [-0.12, 1.4], "r²SCAN's_standard_error": 0.21, "methods'_agreement_beyond_0.05_eV": {"on_each_member's_sign": {"agree": 6, "disagree": 0}, "on_each_pair's_order": {"agree": 14, "disagree": 0, "too_close_to_tell": 1}}}, "barrier_eV": {"count": 6, "mean": {"r²SCAN": 1.96, "PBEsol": 2.0, "RPBE": 1.82}, "r²SCAN's_range": [1.18, 2.72], "r²SCAN's_standard_error": 0.23, "methods'_agreement_beyond_0.05_eV": {"on_each_member's_sign": {"agree": 6, "disagree": 0}, "on_each_pair's_order": {"agree": 14, "disagree": 0, "too_close_to_tell": 1}}}, "top_over_the_element_eV": {"count": 6, "mean": {"r²SCAN": 2.5, "PBEsol": 2.37, "RPBE": 2.37}, "r²SCAN's_range": [1.44, 2.92], "r²SCAN's_standard_error": 0.22, "methods'_agreement_beyond_0.05_eV": {"on_each_member's_sign": {"agree": 6, "disagree": 0}, "on_each_pair's_order": {"agree": 11, "disagree": 3, "too_close_to_tell": 1}}}}, "voids": [{"cell": 1, "took_the_site_of_a_host_atom": "Ni", "solution_energy_eV": {"r²SCAN": 0.33, "PBEsol": 0.23, "RPBE": 0.46}, "barrier_eV": {"r²SCAN": 2.34, "PBEsol": 2.34, "RPBE": 2.21}, "top_over_the_element_eV": {"r²SCAN": 2.66, "PBEsol": 2.57, "RPBE": 2.67}, "end_over_start_eV": {"r²SCAN": 2.28, "PBEsol": 2.31, "RPBE": 2.16}, "log10_of_the_hop's_rate_per_s": {"100 °C": {"r²SCAN": -18.7, "PBEsol": -18.7, "RPBE": -16.9, "spread": 1.8}, "400 °C": {"r²SCAN": -4.3, "PBEsol": -4.4, "RPBE": -3.4, "spread": 1.0}}, "in_r²SCAN": {"start's_distance_from_the_void_Å": 1.7, "at_the_start": {"neighbours": {"Ni": {"count": 3, "shortest_Å": 2.59, "mean_Å": 2.7}, "Ta": {"count": 9, "shortest_Å": 2.74, "mean_Å": 2.94}}, "charge_e": -0.72, "volume_Å³": 20.7, "moment_μB": 0.0, "atoms_near": "Ni -1.59 -1.71 -1.13; Ni 2.27 -1.07 -0.96; Ta 0.79 2.22 1.40; Ta 1.52 -1.10 2.04; Ta 0.37 -0.55 -2.72; Ni -1.34 2.50 0.09; Ta -2.48 0.71 -1.26; Ta -1.53 -1.81 1.72; Ta 0.42 2.24 -1.89; Ta 0.54 -2.86 -0.62; Ta -2.43 0.79 1.82; Ta 3.12 1.01 0.36; Ni 2.65 1.06 -2.19"}, "host_atoms_displaced_over_1_Å_at_the_start": {"Ni": 1}, "rise_in_the_cell's_pressure_on_insertion_GPa": 3.08, "estimated_change_at_a_relaxed_volume_eV": {"solution_energy": -0.19, "barrier": -0.19}, "at_the_top": {"neighbours": {"Ni": {"count": 3, "shortest_Å": 2.32, "mean_Å": 2.46}, "Ta": {"count": 5, "shortest_Å": 2.65, "mean_Å": 2.8}}, "charge_e": -0.46, "volume_Å³": 21.0, "moment_μB": 0.0}, "moving_most_across_the_top": "the guest", "at_the_end": {"neighbours": {"Ni": {"count": 4, "shortest_Å": 2.36, "mean_Å": 2.54}, "Ta": {"count": 5, "shortest_Å": 2.69, "mean_Å": 2.82}}, "charge_e": -0.47, "volume_Å³": 20.7, "moment_μB": 0.0}, "jump_Å": 2.36, "neighbours_left_behind": 6, "other_atoms_that_moved_over_1_Å": ["Ta 1.8", "Ni 1.3"], "band": [[0.0, 0.0], [0.1, 0.09], [0.2, 0.39], [0.6, 0.9], [1.3, 1.94], [1.9, 2.23], [2.4, 2.11]], "other_bands'_tops_eV": ["2.23", "2.23", "3.32", "4.64 (unfinished)"], "moved_with_spin": false, "rise_in_the_cell's_pressure_from_start_to_top_GPa": 1.31}}, {"cell": 1, "took_the_site_of_a_host_atom": "Ni", "solution_energy_eV": {"r²SCAN": 0.84, "PBEsol": 0.65, "RPBE": 0.79}, "barrier_eV": {"r²SCAN": 2.0, "PBEsol": 1.94, "RPBE": 1.78}, "top_over_the_element_eV": {"r²SCAN": 2.84, "PBEsol": 2.59, "RPBE": 2.57}, "end_over_start_eV": {"r²SCAN": 1.81, "PBEsol": 1.71, "RPBE": 1.59}, "log10_of_the_hop's_rate_per_s": {"100 °C": {"r²SCAN": -14.1, "PBEsol": -13.3, "RPBE": -11.1, "spread": 3.0}, "400 °C": {"r²SCAN": -1.8, "PBEsol": -1.4, "RPBE": -0.2, "spread": 1.6}}, "in_r²SCAN": {"start's_distance_from_the_void_Å": 2.8, "at_the_start": {"neighbours": {"Ni": {"count": 3, "shortest_Å": 2.48, "mean_Å": 2.6}, "Ta": {"count": 7, "shortest_Å": 2.75, "mean_Å": 2.83}}, "charge_e": -0.82, "volume_Å³": 20.8, "moment_μB": 0.0, "atoms_near": "Ni -0.05 2.10 -1.31; Ni -0.67 -1.40 2.09; Ni 0.44 2.47 1.04; Ta -2.59 0.24 0.88; Ta 1.70 -1.30 -1.78; Ta 2.48 1.27 0.04; Ta -1.87 -0.57 -2.04; Ta 2.18 -1.28 1.35; Ta -0.28 -2.89 -0.10; Ta 0.75 0.74 2.72; Ni -2.52 2.06 -0.92; Ni -2.54 -2.17 0.54; Ta 0.99 1.14 -3.24"}, "host_atoms_displaced_over_1_Å_at_the_start": {"Ni": 2}, "rise_in_the_cell's_pressure_on_insertion_GPa": 3.22, "estimated_change_at_a_relaxed_volume_eV": {"solution_energy": -0.2, "barrier": -0.14}, "at_the_top": {"neighbours": {"Ni": {"count": 2, "shortest_Å": 2.37, "mean_Å": 2.7}, "Ta": {"count": 9, "shortest_Å": 2.82, "mean_Å": 3.1}}, "charge_e": -0.59, "volume_Å³": 22.8, "moment_μB": 0.0, "atoms_near": "Ni 0.44 2.32 0.21; Ta 0.26 -2.66 0.89; Ta 2.37 -1.25 -0.89; Ta -2.10 -1.02 -1.64; Ta 1.50 1.59 -2.08; Ni -2.06 2.17 0.45; Ta -2.06 0.41 2.20; Ta 2.75 1.25 0.86; Ta 0.40 -1.09 -2.95; Ni -0.14 -1.32 3.06; Ni -2.06 -2.08 1.71; Ta -1.23 2.58 -1.96; Ta 2.52 -1.05 2.24"}, "moving_most_across_the_top": "Ta, 2.9 Å from the guest", "at_the_end": {"neighbours": {"Ni": {"count": 4, "shortest_Å": 2.57, "mean_Å": 2.77}, "Ta": {"count": 7, "shortest_Å": 2.85, "mean_Å": 3.05}}, "charge_e": -0.41, "volume_Å³": 22.5, "moment_μB": 0.0}, "jump_Å": 2.15, "neighbours_left_behind": 5, "other_atoms_that_moved_over_1_Å": ["Ta 2.3", "Ni 1.5", "Ta 1.3", "Ni 1.1", "Ta 1.1", "Ni 1.1", "Ni 1.0"], "band": [[0.0, 0.0], [0.1, 0.18], [0.1, 0.26], [0.1, 0.68], [0.2, 0.87], [0.3, 1.09], [0.6, 1.62], [1.3, 2.13], [1.7, 2.03], [2.0, 1.88], [2.1, 1.72]], "other_bands'_tops_eV": ["2.82", "2.56 (unfinished)", "2.99 (unfinished)", "3.15 (unfinished)", "3.65 (unfinished)"], "moved_with_spin": false, "rise_in_the_cell's_pressure_from_start_to_top_GPa": 0.98}}, {"cell": 2, "took_the_site_of_a_host_atom": "Ta", "solution_energy_eV": {"r²SCAN": 0.53, "PBEsol": 0.37, "RPBE": 0.61}, "end_over_start_eV": {"PBEsol": 1.77, "RPBE": 1.64}, "log10_of_the_hop's_rate_per_s": {"100 °C": {"r²SCAN": -14.4, "PBEsol": -14.5, "RPBE": -11.8, "spread": 2.7}, "400 °C": {"r²SCAN": -2.0, "PBEsol": -2.1, "RPBE": -0.6, "spread": 1.5}}, "in_r²SCAN": {"start's_distance_from_the_void_Å": 1.7, "at_the_start": {"neighbours": {"Ni": {"count": 2, "shortest_Å": 2.55, "mean_Å": 2.75}, "Ta": {"count": 8, "shortest_Å": 2.73, "mean_Å": 2.91}}, "charge_e": -0.8, "volume_Å³": 21.9, "moment_μB": 0.0, "atoms_near": "Ni -0.19 2.42 -0.81; Ta 1.80 0.78 -1.89; Ta -1.28 -1.98 1.41; Ta -2.75 0.53 0.00; Ta 2.52 0.05 1.28; Ta -1.13 0.74 2.61; Ta -1.32 -1.64 -2.06; Ni 1.68 2.36 0.58; Ta 0.89 -2.84 -0.71; Ta -1.81 1.22 -2.37; Ni 1.40 -2.34 1.73; Ni 1.36 -1.55 -2.79; Ni -0.62 3.07 1.57; Ni 3.19 -1.06 -0.99"}, "host_atoms_displaced_over_1_Å_at_the_start": {"Ni": 2, "Ta": 2}, "rise_in_the_cell's_pressure_on_insertion_GPa": 3.21, "estimated_change_at_a_relaxed_volume_eV": {"solution_energy": -0.2, "barrier": -0.08}, "at_the_top": {"neighbours": {"Ni": {"count": 4, "shortest_Å": 2.49, "mean_Å": 2.81}, "Ta": {"count": 7, "shortest_Å": 2.8, "mean_Å": 2.93}}, "charge_e": -0.59, "volume_Å³": 21.3, "moment_μB": 0.0}, "moving_most_across_the_top": "Ta, 2.8 Å from the guest", "at_the_end": {"neighbours": {"Ni": {"count": 3, "shortest_Å": 2.53, "mean_Å": 2.68}, "Ta": {"count": 9, "shortest_Å": 2.79, "mean_Å": 3.03}}, "charge_e": -0.52, "volume_Å³": 21.1, "moment_μB": 0.0}, "jump_Å": 2.63, "neighbours_left_behind": 6, "other_atoms_that_moved_over_1_Å": ["Ta 2.6", "Ta 2.2", "Ta 2.0", "Ni 2.0", "Ta 1.4", "Ta 1.2", "Ni 1.1", "Ni 1.1", "Ni 1.1", "Ta 1.0", "Ta 1.0"], "band": [[0.0, 0.0], [0.1, 0.09], [0.4, 0.32], [1.0, 1.25], [1.2, 1.51], [1.4, 1.56], [1.6, 1.49], [1.6, 1.45], [1.8, 1.61], [2.1, 1.97], [2.6, 1.65]], "other_bands'_tops_eV": ["2.49", "3.17", "2.21 (unfinished)", "2.64 (unfinished)", "2.92 (unfinished)", "3.26 (unfinished)"], "moved_with_spin": false, "rise_in_the_cell's_pressure_from_start_to_top_GPa": 0.61}}, {"cell": 2, "took_the_site_of_a_host_atom": "Ni", "solution_energy_eV": {"r²SCAN": 0.26, "PBEsol": 0.17, "RPBE": 0.46}, "barrier_eV": {"r²SCAN": 1.18, "PBEsol": 1.22, "RPBE": 1.12}, "top_over_the_element_eV": {"r²SCAN": 1.44, "PBEsol": 1.39, "RPBE": 1.58}, "end_over_start_eV": {"r²SCAN": 0.11, "PBEsol": 0.19, "RPBE": 0.08}, "log10_of_the_hop's_rate_per_s": {"100 °C": {"r²SCAN": -3.1, "PBEsol": -3.5, "RPBE": -2.3, "spread": 1.2}, "400 °C": {"r²SCAN": 4.3, "PBEsol": 4.0, "RPBE": 4.7, "spread": 0.7}}, "in_r²SCAN": {"start's_distance_from_the_void_Å": 1.9, "at_the_start": {"neighbours": {"Ni": {"count": 4, "shortest_Å": 2.36, "mean_Å": 2.56}, "Ta": {"count": 8, "shortest_Å": 2.87, "mean_Å": 3.03}}, "charge_e": -0.55, "volume_Å³": 20.7, "moment_μB": 0.0}, "host_atoms_displaced_over_1_Å_at_the_start": {"Ni": 1, "Ta": 1}, "rise_in_the_cell's_pressure_on_insertion_GPa": 3.15, "estimated_change_at_a_relaxed_volume_eV": {"solution_energy": -0.19, "barrier": -0.06}, "at_the_top": {"neighbours": {"Ni": {"count": 3, "shortest_Å": 2.45, "mean_Å": 2.49}, "Ta": {"count": 8, "shortest_Å": 2.85, "mean_Å": 3.01}}, "charge_e": -0.54, "volume_Å³": 21.0, "moment_μB": 0.0}, "moving_most_across_the_top": "Ni, 2.4 Å from the guest", "at_the_end": {"neighbours": {"Ni": {"count": 5, "shortest_Å": 2.32, "mean_Å": 2.43}, "Ta": {"count": 5, "shortest_Å": 2.76, "mean_Å": 2.91}}, "charge_e": -0.37, "volume_Å³": 18.4, "moment_μB": 0.0}, "jump_Å": 2.16, "neighbours_left_behind": 7, "other_atoms_that_moved_over_1_Å": ["Ni 2.9", "Ni 2.6", "Ni 2.5", "Ni 2.4"], "band": [[0.0, 0.0], [0.1, 0.08], [0.2, 0.58], [0.4, 1.18], [0.5, 0.8], [0.6, 0.45], [1.1, 0.54], [1.7, 0.45], [1.9, 0.48], [2.0, 0.43], [2.2, 0.19]], "other_bands'_tops_eV": ["1.78 (unfinished)", "1.99 (unfinished)", "2.13 (unfinished)"], "moved_with_spin": false, "rise_in_the_cell's_pressure_from_start_to_top_GPa": 0.48}}, {"cell": 3, "took_the_site_of_a_host_atom": "Ni", "doubts": ["Some of these results are doubtful; see the notes after them."], "solution_energy_eV": {"r²SCAN": -0.12, "PBEsol": -0.36, "RPBE": -0.14}, "barrier_eV": {"r²SCAN": 2.72, "PBEsol": 2.86, "RPBE": 2.52}, "top_over_the_element_eV": {"r²SCAN": 2.6, "PBEsol": 2.49, "RPBE": 2.38}, "end_over_start_eV": {"r²SCAN": 0.84, "PBEsol": 0.79, "RPBE": 0.73}, "log10_of_the_hop's_rate_per_s": {"100 °C": {"r²SCAN": -23.8, "PBEsol": -25.7, "RPBE": -21.1, "spread": 4.6}, "400 °C": {"r²SCAN": -7.2, "PBEsol": -8.2, "RPBE": -5.7, "spread": 2.5}}, "in_r²SCAN": {"start's_distance_from_the_void_Å": 3.4, "at_the_start": {"neighbours": {"Ni": {"count": 5, "shortest_Å": 2.42, "mean_Å": 2.54}, "Ta": {"count": 7, "shortest_Å": 2.8, "mean_Å": 3.1}}, "charge_e": -0.26, "volume_Å³": 19.8, "moment_μB": 0.0}, "host_atoms_displaced_over_1_Å_at_the_start": {"Ni": 6, "Ta": 2}, "rise_in_the_cell's_pressure_on_insertion_GPa": 3.27, "estimated_change_at_a_relaxed_volume_eV": {"solution_energy": -0.21, "barrier": -0.21}, "at_the_top": {"neighbours": {"Ni": {"count": 4, "shortest_Å": 2.34, "mean_Å": 2.51}, "Ta": {"count": 6, "shortest_Å": 2.72, "mean_Å": 2.9}}, "charge_e": -0.43, "volume_Å³": 20.0, "moment_μB": 0.0}, "moving_most_across_the_top": "Ni, 2.3 Å from the guest", "at_the_end": {"neighbours": {"Ni": {"count": 4, "shortest_Å": 2.45, "mean_Å": 2.55}, "Ta": {"count": 6, "shortest_Å": 2.73, "mean_Å": 2.88}}, "charge_e": -0.57, "volume_Å³": 20.2, "moment_μB": 0.0}, "jump_Å": 2.18, "neighbours_left_behind": 8, "other_atoms_that_moved_over_1_Å": ["Ni 2.8"], "band": [[0.0, 0.0], [0.6, 0.19], [0.9, 0.5], [1.1, 1.2], [1.3, 2.08], [1.4, 2.61], [1.5, 2.12], [1.6, 1.48], [1.6, 1.05], [1.9, 0.91], [2.2, 0.81]], "other_bands'_tops_eV": ["3.12", "2.90 (unfinished)", "3.28 (unfinished)", "3.40 (unfinished)", "3.85 (unfinished)"], "moved_with_spin": false, "rise_in_the_cell's_pressure_from_start_to_top_GPa": 1.34}, "notes_on_the_results": {"doubts": ["The motion across the top is chiefly that of other atoms, so the barrier of the hopping atom's own step may differ."]}}, {"cell": 3, "took_the_site_of_a_host_atom": "Ta", "solution_energy_eV": {"r²SCAN": 1.4, "PBEsol": 1.19, "RPBE": 1.13}, "barrier_eV": {"r²SCAN": 1.53, "PBEsol": 1.62, "RPBE": 1.47}, "top_over_the_element_eV": {"r²SCAN": 2.92, "PBEsol": 2.81, "RPBE": 2.6}, "end_over_start_eV": {"r²SCAN": 1.2, "PBEsol": 1.13, "RPBE": 1.16}, "log10_of_the_hop's_rate_per_s": {"100 °C": {"r²SCAN": -7.7, "PBEsol": -9.0, "RPBE": -7.0, "spread": 2.0}, "400 °C": {"r²SCAN": 1.7, "PBEsol": 1.0, "RPBE": 2.1, "spread": 1.1}}, "in_r²SCAN": {"start's_distance_from_the_void_Å": 2.5, "at_the_start": {"neighbours": {"Ni": {"count": 4, "shortest_Å": 2.43, "mean_Å": 2.65}, "Ta": {"count": 7, "shortest_Å": 2.73, "mean_Å": 3.0}}, "charge_e": -0.53, "volume_Å³": 20.8, "moment_μB": 0.0}, "host_atoms_displaced_over_1_Å_at_the_start": {"Ni": 5, "Ta": 3}, "rise_in_the_cell's_pressure_on_insertion_GPa": 3.74, "estimated_change_at_a_relaxed_volume_eV": {"solution_energy": -0.28, "barrier": -0.13}, "at_the_top": {"neighbours": {"Ni": {"count": 4, "shortest_Å": 2.38, "mean_Å": 2.51}, "Ta": {"count": 6, "shortest_Å": 2.8, "mean_Å": 2.93}}, "charge_e": -0.5, "volume_Å³": 20.3, "moment_μB": 0.0}, "moving_most_across_the_top": "the guest", "at_the_end": {"neighbours": {"Ni": {"count": 6, "shortest_Å": 2.44, "mean_Å": 2.64}, "Ta": {"count": 8, "shortest_Å": 2.92, "mean_Å": 3.19}}, "charge_e": -0.2, "volume_Å³": 20.2, "moment_μB": 0.0}, "jump_Å": 2.17, "neighbours_left_behind": 4, "other_atoms_that_moved_over_1_Å": ["Ta 2.5", "Ni 2.0", "Ni 1.5", "Ta 1.5"], "band": [[0.0, 0.0], [0.2, 0.24], [0.4, 0.68], [0.7, 1.33], [1.1, 1.63], [1.5, 1.44], [1.8, 1.22], [1.9, 1.15], [2.1, 1.17], [2.1, 1.31], [2.2, 1.2]], "band's_warnings": ["neb_end_point"], "other_bands'_tops_eV": ["1.87", "4.35", "2.17 (unfinished)", "2.26 (unfinished)", "2.39 (unfinished)", "2.48 (unfinished)"], "moved_with_spin": false, "rise_in_the_cell's_pressure_from_start_to_top_GPa": 0.79}}], "run_times": ["a search for paths on the learned potential PET-MAD-S 1.6 (101 atoms): 4,211 s on 16 vCPUs (Intel Xeon).", "r²SCAN relaxations and elastic bands in our DFT code, for a guest in a void, 18 runs (101 atoms): 34 to 132 s each on one H100.", "searches for saddles and their ends with a learned potential, and not DFT, 7 runs (101 atoms): 32 to 118 s each on one shared H100.", "a search for paths on the learned potential PET-MAD-S 1.6, 2 runs (101 atoms): 1,792 to 1,852 s each on 4 vCPUs (AMD EPYC).", "searches for lower electronic states, and single points in r²SCAN, PBEsol and RPBE, in our DFT code, 7 runs (100 to 101 atoms): 60 to 180 s each on one H100.", "r²SCAN relaxation of an element's crystal in our DFT code (2 atoms): 18 s on 8 vCPUs (AMD EPYC).", "PBEsol relaxation of an element's crystal in our DFT code (2 atoms): 12 s on 8 vCPUs (AMD EPYC).", "RPBE relaxation of an element's crystal in our DFT code (2 atoms): 16 s on 8 vCPUs (AMD EPYC).", "searches for lower electronic states, and single points in r²SCAN, PBEsol and RPBE, in our DFT code, 2 runs (100 atoms): 58 to 72 s each on one H200."]}